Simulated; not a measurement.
{"formula": "CrMoF5", "space_group": "P2_1/c", "property": "orbital make-up of the electronic states", "method": {"name": "r²SCAN+U (U = 1 eV on Cr and 2.7 eV on Mo), with Löwdin's projections of the states", "program": "our DFT code", "known_error": "In our tests on eleven compounds of Cr to Ni, VASP's U, which acts on other orbitals than our DFT code's, gave the d states 1 to 9 points more of the valence edge, in one made the lowest empty state another band's, and moved the d states' centre up by up to 0.4 eV and the anion's p down by up to 0.6 in the five where those were compared, while another choice of orbitals often changes a share by 10 to 60% of itself."}, "notes": ["Our DFT code projects the states on free atoms' orbitals, made orthogonal by Löwdin's method, and our own script averages over energy, so counts and shares are approximate.", "A shell's centre is the mean energy of the middle 80% of its filled states, over all its element's atoms, and its marks are the means around their 10% and 90% points. Its count includes its share of the bonds, so a formally empty shell has one too.", "What a shell has below the lowest energy that is counted, as in the 2s bands of N, O and F, is left out, so its count can be short.", "Energies are from the valence-band top, and states are counted down to −12 eV. A shell may have gaps between its marks, so its centre is a mean and needn't be a level. Weight in a distant band can pull a mark far out, and the centre too.", "The U lowers the filled states of the shell that it acts on and raises the empty ones, so these figures depend on its size.", "The shares of the highest filled and the lowest empty state are means over any states that are degenerate with them. Those within 0.3 eV can differ, since a flatter band nearby can outweigh that state.", "The rest of the states lies in shells that aren't named, such as most elements' outer s, or in no orbital, as between the atoms. Most metals' empty p shells aren't projected on, so their neighbours' counts and shares take in part of that weight.", "The remaining notes are on the crystal's structure and ground state.", "The gap in r²SCAN+U may be too narrow, but a U on Mo or W can also open a gap in a crystal that is really a metal.", "r²SCAN+U can choose the wrong magnetic order, or give one to a crystal that really has none."], "caution": "The crystal's structure or ground state is in some doubt; see the notes after the results.", "structure": {"cell": {"a": 5.214, "b": 9.804, "c": 8.395, "beta": 106.19}, "sites": [["Cr", "4e", 0.1007, 0.2262, 0.3751], ["Mo", "4e", 0.4827, 0.0153, 0.8003], ["F", "4e", 0.1473, 0.6001, 0.2678], ["F", "4e", 0.1872, 0.6398, 0.6427], ["F", "4e", 0.2541, 0.1566, 0.6516], ["F", "4e", 0.353, 0.1178, 0.9892], ["F", "4e", 0.4001, 0.1011, 0.3684]], "relaxed_in": "r²SCAN+U (U = 1 eV on Cr and 2.7 eV on Mo)", "starting_structure": "a calculated one from the Alexandria database"}, "values": {"filled_shells": {"Cr 3d": {"electrons_per_atom": 4.3, "centre_eV": -1.33, "lower_mark_eV": -6.2, "upper_mark_eV": 0.0}, "Mo 4d": {"electrons_per_atom": 3.8, "centre_eV": -3.92, "lower_mark_eV": -7.7, "upper_mark_eV": -1.6}, "F 2p": {"electrons_per_atom": 5.6, "centre_eV": -5.95, "lower_mark_eV": -7.7, "upper_mark_eV": -4.3}}, "shares_within_0.3_eV_of_the_valence_band_top_percent": {"Cr 3d": 83, "F 2p": 9, "Mo 4d": 2, "the rest": 7}, "shares_within_0.3_eV_of_the_conduction_band_bottom_percent": {"Cr 3d": 67, "Mo 4d": 17, "F 2p": 8, "the rest": 8}, "shares_of_the_highest_filled_state_percent": {"Cr 3d": 82, "F 2p": 9, "Mo 4d": 2, "the rest": 7}, "shares_of_the_lowest_empty_state_percent": {"Cr 3d": 66, "Mo 4d": 19, "F 2p": 6, "the rest": 10}}, "ground_state": {"method": "r²SCAN+U", "program": "our DFT code", "energy_above_hull_meV_per_atom": 138, "magnetic_order": "antiferromagnetic"}, "notes_on_the_results": {"notes": ["The remaining notes are on the crystal's structure and ground state.", "The lowest calculated mixture of competing phases rests on the fitted energy of Mo, with which that metal's compounds are usually off by 0.1 eV for each of its atoms, and seldom by over 0.3. Alloys and other metal-rich compounds of Mo are left out in r²SCAN+U, and one of them might lower the mixture.", "The electrons with a U may settle in several states, and this is the lowest that a search found in this cell.", "A U works against bonds between atoms of Mo or W, and favours moments in their place. In this crystal, atoms of Mo or W have moments, and their polyhedra share edges or faces. Not all such neighbours really bond. But if these do, their moments, their couplings and the gap may be false, and a form with shorter bonds may be more stable."]}, "run_times": {"this_property": ["Our DFT code, r²SCAN+U single point with density of states (56 atoms, 3×3×3 k-mesh, 252-point k-mesh for the density of states, spin-polarised): 4.7 min on 16 vCPUs (AMD EPYC)."]}}